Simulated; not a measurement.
{"formula": "RbPb2NpCl8", "space_group": "P2/m", "property": "magnetic ground state among collinear orders", "method": {"name": "r²SCAN+U (U = 1 eV on Np)", "program": "dft", "known_error": "Our tests don't give its error for the magnetic order of a compound of Np or Pu, and it can choose the wrong order, or give one to a crystal that really has none."}, "notes": ["The moments are spins alone, and a site's is that within a sphere whose radius is about 0.4 of its atom's shortest bond.", "The values with spin–orbit coupling rest on a further run, with no atom moved and the spins started along c. All the others leave it out. A small change in an actinide's spin doesn't show that the coupling matters little.", "The moments on neptunium are the spins alone, without the orbital moment, which opposes the spin and is usually as large or larger. The real moments on neptunium, and their order, may be quite different, or they may vanish.", "With spin–orbit coupling a gap in r²SCAN+U is usually too narrow, so it needn't be nearer the real one than the gap without."], "caution": "Some of these results are doubtful; see the notes after them.", "structure": {"cell": {"a": 6.725, "b": 9.026, "c": 6.701, "beta": 90.71}, "sites": [["Rb", "1a", 0, 0, 0], ["Pb", "2l", 0.5, 0.2467, 0.5], ["Np", "1b", 0, 0.5, 0], ["Cl", "2m", 0.2686, 0, 0.6128], ["Cl", "2n", 0.2449, 0.5, 0.6664], ["Cl", "4o", 0.2495, 0.2837, 0.1478]], "relaxed_in": "r²SCAN+U (U = 1 eV on Np)", "starting_structure": "a calculated one from the Alexandria database"}, "values": {"magnetic_order": "ferromagnetic", "kind_of_order_is_decided_in_this_method": false, "net_moment_μB_per_formula_unit": 4.0, "magnetisation_T": 0.11, "site_moments_μB": {"Np": 3.7}, "with_spin_orbit": {"sizes_of_spin_moments_μB": {"Np": 3.57}, "net_spin_moment_μB_per_formula_unit": 3.88}, "without_it_on_the_same_k_points": {"sizes_of_spin_moments_μB": {"Np": 3.7}, "net_spin_moment_μB_per_formula_unit": 4.0}, "list_of_orders": [{"order": "spins opposed in all of the Np–Np pairs at 6.70 Å, none at 6.73 Å and none at 9.03 Å", "energy_meV_per_magnetic_atom": -3.6}, {"order": "spins opposed in none of the Np–Np pairs at 6.70 Å, all at 6.73 Å and all at 9.03 Å", "energy_meV_per_magnetic_atom": -2.0}, {"order": "spins opposed in all of the Np–Np pairs at 6.70 Å, all at 6.73 Å and all at 9.03 Å", "energy_meV_per_magnetic_atom": -1.6}, {"order": "spins opposed in none of the Np–Np pairs at 6.70 Å, none at 6.73 Å and all at 9.03 Å", "energy_meV_per_magnetic_atom": -1.4}, {"order": "parallel spins", "energy_meV_per_magnetic_atom": 0}]}, "ground_state": {"method": "r²SCAN+U", "program": "dft", "energy_above_hull_meV_per_atom": 69}, "notes_on_the_results": {"notes": ["By their coarse meshes of k-points, the list's energies can be several meV off.", "The magnetic order is undecided, since the lowest states are too close to rank with confidence. One of them has opposed spins and no net moment, and the values are for another.", "This is the lowest state found from eight collinear starts. The list's distances and energies, per Np, are from rougher runs with fewer k-points, on the structure relaxed from parallel spins. With the full k-points, and relaxed only where that promised a gain, the best other state lies 0.1 meV per Np higher. The gap depends on the order: in r²SCAN+U and on the same k-points, another state, with opposed spins and no net moment, has a gap that is 0.06 eV wider. The list leaves out further states, from −1.4 up.", "The electrons with a U may settle in several states, and this is the lowest that a search found in this cell."]}}